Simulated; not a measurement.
{"formula": "YRhZn", "space_group": "Cmcm", "property": "electric field gradients and quadrupole couplings", "method": {"name": "r²SCAN", "program": "dft", "known_error": "In our tests on 74 crystals, 83 quadrupole couplings of various elements lay typically 10% from the measured ones, and within 25% four times in five, though small ones can be far off."}, "notes": ["The gradients are for atoms at rest. Vzz is the tensor's principal value of largest size. A coupling is the size of eQVzz/h, for the isotope's tabulated quadrupole moment Q (Stone, IAEA, INDC(NDS)-0833, 2021)."], "caution": "Some of these results are doubtful; see the notes after them.", "structure": {"cell": {"a": 4.119, "b": 9.812, "c": 5.568}, "sites": [["Y", "4c", 0, 0.2912, 0.25], ["Rh", "4c", 0, 0.5848, 0.25], ["Zn", "4a", 0, 0, 0]], "relaxed_in": "r²SCAN", "starting_structure": "a calculated one from the Alexandria database"}, "values": {"sites": {"Y": {"Vzz_1e21_V_per_m2": 6.07, "asymmetry": 0.46}, "Rh": {"Vzz_1e21_V_per_m2": 6.44, "asymmetry": 0.95}, "Zn": {"Vzz_1e21_V_per_m2": 7.99, "asymmetry": 0.29, "Vzz_axis": "at 87° to its shortest bond (to Rh)", "isotope": "67Zn", "quadrupole_coupling_size_MHz": 23.6, "highest_NQR_line_MHz": 6.95}}}, "ground_state": {"method": "r²SCAN", "program": "dft", "energy_above_hull_meV_per_atom": 16, "magnetic_order": "none"}, "notes_on_the_results": {"notes": ["At Y and Rh, a coarser mesh of k-points may change the gradient by up to a quarter, or by 0.04 × 10²¹ V/m² where it is small.", "Where the asymmetry is near 1, Vzz's sign and axis say little.", "The remaining notes are on the crystal's structure and ground state.", "The crystal lies 16 meV per atom above another structure of this formula, one from the Materials Project in space group Pnma."]}, "run_times": {"this_property": ["r²SCAN single point with electric field gradients (6 atoms, 3,600 k-points): 20 s on 16 vCPUs (AMD EPYC).", "r²SCAN single point with electric field gradients (6 atoms, 1,728 k-points): 40 s on 4 vCPUs (AMD EPYC).", "Together these used 8.0 vCPU-minutes."]}}